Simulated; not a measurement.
{"formula": "Si", "space_group": "Fd-3m", "property": "point defect", "of": {"defect": "interstitial Mo"}, "method": {"name": "r²SCAN supercell at one k-point, searched from several starting structures in PBEsol, corrected for its size, and set against HSE06's band edges, with the energies of the states that are stable or nearly so from a larger supercell of 128 atoms", "program": "VASP 6.6.1, with our DFT code for the band edges and the permittivity, and pydefect 0.10.1 for the correction", "known_error": "This sort of defect wasn't checked systematically, but donors' levels deeper than 0.1 eV were 0.4 eV from measured ones on average, and anion vacancies' 0.6 eV; formation energies were 0.5 eV off for Schottky and Frenkel pairs, nearly all in halides, and a like calculation of neutral oxygen vacancies was 0.8 eV off; those tests had no larger supercell."}, "notes": ["Where Mo has a partly filled d or f shell, its levels are less sure, since r²SCAN misplaces such a shell."], "structure": {"origin_choice": 2, "cell": {"a": 5.444}, "sites": [["Si", "8a", 0.125, 0.125, 0.125]], "relaxed_in": "r²SCAN", "starting_structure": "a measured one from the Crystallography Open Database"}, "values": {"host_band_gap_eV": 1.15, "stable_charges": [1, 0], "transition_levels": [{"charges": "+1/0", "above_valence_band_eV": 0.42, "below_conduction_band_eV": 0.73}], "formation_energy_with_fermi_level_at_valence_band_top_eV": {"+3": 4.23, "+2": 3.3, "+1": 3.29, "0": 3.71, "-1": 4.97, "-2": 6.7}, "formation_energy_with_fermi_level_in_mid_gap_eV": 3.71, "growth_for_these_energies": {"favours_the_defect": "most", "chemical_potentials_from_elements_at_0_K_eV": {"Mo": -1.41}, "in_equilibrium_with": ["solid MoSi₂ from the Materials Project"]}, "unpaired_electrons": {"+1": 1, "0": 0}, "capture_of_a_carrier": {"charge_before": 1, "captures": "electron", "zero_phonon_line_eV": 0.73, "relaxation_energy_eV": 0.08, "mean_phonon_energy_meV": 38, "huang_rhys_factor": 2.1, "classical_barrier_to_nonradiative_capture_eV": 1.3, "emission_peak_if_radiative_eV": 0.65, "emission_width_at_300_K_eV": 0.16}}, "measured": ["Measured on Si (Fd-3m): defect level above the valence band 0.28 eV (for Mo, donor, interstitial, activation energy).", "Measured on Si (Fd-3m): defect level above the valence band 0.28 eV (single crystal, for Mo, single donor, interstitial Mo, average of several groups' results)."], "ground_state": {"method": "r²SCAN", "program": "our DFT code", "energy_above_hull_meV_per_atom": 0, "magnetic_order": "none"}, "notes_on_the_results": {"notes": ["Charges from +4 to −2 were calculated, in a supercell of 54 atoms whose images lie 11.5 Å apart. There, at one mean-value k-point, away from Γ, VASP relaxed 17 defect structures with PBEsol, and then, with r²SCAN, the best at each charge that the defect held. A relaxation stops, often at its first step in the second functional, once it is predicted to gain under 4 meV more in the first or 8 meV in the second, and that gain is counted. One that runs out of steps may have up to 50 meV left. The size correction (after Kumagai and Oba) uses a static permittivity of 11.7.", "Aligned by the mean electrostatic potential, HSE06's valence-band top lies 0.27 eV below r²SCAN's, and its conduction-band bottom 0.09 eV above r²SCAN's, whose gap is 0.79 eV with the supercell's settings. Unless it is said below, a deep level stays put while those edges move, so its depth changes by that edge's shift.", "With r²SCAN, VASP also relaxed the states that are stable or nearly so in a larger supercell, of 128 atoms whose images lie 15.4 Å apart, and corrected them likewise. That changed their energies by −0.05 eV at +2, +0.02 eV at +1, −0.01 eV at 0 and −0.03 eV at −1. The results include those changes, while the structures, the relaxation that follows a capture and any other state's energy are the first cell's. Counting from the valence-band top, the first cell alone gave (+1/0) at 0.44 eV.", "No negative state was found to be stable in the gap (though the crossing (0/−1) lies only 0.11 eV inside the conduction band).", "At a charge of +1, with one unpaired electron and 59% of the atoms' spin on one Mo, it has 10 Si at 2.40 to 2.79 Å. At a charge of 0, it has 10 Si at 2.39 to 2.78 Å.", "From its element at 0 K, whatever else that would form, it costs 1.41 eV less.", "At a charge of +1 the defect can capture an electron from the conduction-band bottom, which frees 0.73 eV. The atoms then move, by 0.9 amu^½ Å in mass-weighted distance, and give 0.08 eV to phonons, so the emission peaks at 0.65 eV. By the forces that set off that motion, the phonons' mean energy is 38 meV, and so the Huang–Rhys factor is 2.1. That makes the band 0.13 eV wide at half its height in the cold, and 0.16 eV at 300 K. The two states' parabolas cross 1.3 eV up, which is the classical barrier to capture without light. Any error in HSE06's gap passes into these energies. Stiff modes rule the phonons' mean energy, so the Huang–Rhys factor is a lower bound. In our tests in GaN, this method's emission peaks were 0.15 to 0.9 eV too low.", "At a charge of +3, where it isn't stable, the last carriers may be the band's own, which only so small a cell holds near the defect. The size correction reaches 1.9 eV in the first supercell, so the energy at a charge of +3 is less sure. Each charge's spin was chosen in PBEsol, at a k-point that splits degenerate levels, so a higher one may be the true one. Only the nearest neighbours are listed, so longer bonds may be left out.", "The remaining notes are on the crystal's structure and ground state.", "At its size, the gap in r²SCAN is typically 20 to 40% too narrow, by our tests, and can be under half the real one."]}, "run_times": {"this_property": ["Our DFT code, r²SCAN single point (2 atoms, 6×6×6 k-mesh): 5 s on 4 vCPUs (Intel Xeon).", "Our DFT code, HSE06 single point with band energies (2 atoms, 7×7×7 k-mesh, bands at 3 k-points): 4 s on 16 vCPUs (Intel Xeon).", "Our DFT code, r²SCAN single point with band energies (2 atoms, 432 k-points, bands at 4 k-points): 5 s on 4 vCPUs (Intel Xeon).", "Our DFT code, r²SCAN DFPT Γ-point phonons, permittivity and Born charges with their ground state (2 atoms, 7×7×7 k-mesh, 12×12×12 k-mesh for the density and further k-points of its own for the field's response): 14 s on 4 vCPUs (Intel Xeon).", "pydefect, finite-size charge corrections, 24 runs: 2 to 3 s each on 4 vCPUs, summing to 49 s.", "Its runs, timed or not, include those on the perfect crystal, and any on an element, but not those behind its hull of competing phases."]}}